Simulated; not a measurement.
{"formula": "CeCu2Si2", "space_group": "I4/mmm", "property": "relaxed structure and ground state", "method": {"name": "PBE", "program": "dft", "in_general": "The crystal is relaxed with density functional theory in a plane-wave PAW code, using PBE, a GGA functional, with spin. DFT starts from a learned potential's guess (PET-MAD or PET-OMat) where that lies near the starting structure, and from the starting structure too where the guess goes far. A few collinear magnetic orders are tried wherever a moment survives, and the relaxation keeps the starting symmetry unless such an order lowers it. All this is at 0 K, for perfectly ordered crystals, without zero-point energy, spin–orbit coupling, a Hubbard U or long-range dispersion forces."}, "notes": ["Ce's 4f electrons are in the valence. Functionals often place such levels poorly, and we haven't tested PBE on them."], "structure": {"cell": {"a": 4.084, "c": 9.835}, "sites": [["Ce", "2a", 0, 0, 0], ["Cu", "4d", 0, 0.5, 0.25], ["Si", "4e", 0, 0, 0.3795]], "relaxed_in": "PBE", "starting_structure": "a measured one from the Crystallography Open Database", "before_relaxation": {"space_group": "I4/mmm", "cell": {"a": 4.092, "c": 9.91}, "sites": [["Ce", "2a", 0, 0, 0], ["Cu", "4d", 0, 0.5, 0.25], ["Si", "4e", 0, 0, 0.3794]]}}, "values": {"volume_Å3_per_atom": 16.4, "density_g_per_cm3": 6.55, "formation_energy_eV_per_atom": -0.576, "band_gap_eV": 0.0, "magnetic_order": "antiferromagnetic", "net_spin_moment_μB_per_formula_unit": 0.0, "largest_atomic_spin_moment_μB": 0.36}, "measured": ["Measured at 198 K: a = 4.092 Å and c = 9.910 Å (Cao et al., Crystal Growth & Design, 2011; COD 4500157). The relaxed volume is 1.1% smaller. In the measured cell, the relaxed fractional coordinates put every atom within 0.01 Å of its measured place."], "notes_on_the_results": {"notes": ["Relaxed CeCu₂Si₂: space group I4/mmm, 5 atoms in the primitive cell, 16.40 Å³ per atom, 6.55 g/cm³", "Neighbours: Ce has 8 Si at 3.12 Å and 8 Cu at 3.20 Å [2 more Si at 3.73 Å]. Cu has 4 Si at 2.41 Å, 4 Cu at 2.89 Å and 4 Ce at 3.20 Å. Si has 1 Si at 2.37 Å, 4 Cu at 2.41 Å and 4 Ce at 3.12 Å [1 more Ce at 3.73 Å].", "Formation energy: −0.576 eV per atom, from fcc Ce (space group Fm-3m), fcc Cu (space group Fm-3m) and Si (space group Fd-3m).", "Magnetism: undecided, since the lowest states are too close to rank with confidence. The results here are for one of them, which is antiferromagnetic, with no net moment. Spins are parallel out to 4.08 Å, and opposed in all of the Ce–Ce pairs at 5.70 Å and in none at 5.78 Å. The spins form alternating (001) layers, 4.9 Å apart. The moments within atomic spheres, whose radii are about 0.4 of each atom's shortest bond and so grow with it, are Ce ±0.36 μB. DFT often gives a metal weak moments that the real one lacks, so these may not be real.", "This is the lowest state found from five collinear starts. On the structure relaxed from parallel spins, rougher runs with fewer k-points give the states these energies in meV per Ce, by the share of Ce–Ce pairs that are opposed: this order (none at 4.08 Å and all at 5.70 Å), −2.7; parallel (0.2 μB on Ce), 0. With the full k-points, and relaxed only where that promised a gain, this state lies 1.6 meV per Ce below parallel spins. This order promised next to none, so its structure is the one to which the parallel start relaxed.", "Band gap (PBE): none, so it is a metal. The density of states at the Fermi level, averaged over about 0.1 eV, is 0.85 per eV per atom."]}, "run_times": {"this_calculation": ["PBE single point, 19 runs: from 3 s (5 atoms, 400 k-points, light settings) to 74 s (10 atoms, 216 k-points, spin-polarised, light settings) on 4 vCPUs, summing to 9.4 min.", "PBE single point (5 atoms, 1,125 k-points, spin-polarised): 88 s on 16 vCPUs (Intel Xeon).", "PBE relaxation, 2 runs (5 atoms, 512 k-points, spin-polarised, 5 steps): 72 to 87 s each on 4 vCPUs (Intel Xeon).", "PBE single point with band energies (10 atoms, 576 k-points, bands at 148 k-points, spin-polarised): 18 s on 16 vCPUs (AMD EPYC).", "Together these used 76 vCPU-minutes."]}}